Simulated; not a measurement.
{"formula": "Cu3Ni3Te8", "space_group": "R-3m", "property": "plasma frequency and Fermi velocity", "method": {"name": "r²SCAN", "program": "The DFT code and BoltzTraP2 26.3.1", "known_error": "In our tests on 28 metals, its plasma frequencies missed the measured ones by 13% in the median and were mostly too high, most of all in the magnets Fe and FeSn, at 1.7 and 2.6 times the measured."}, "notes": ["BoltzTraP2 interpolated the bands from 85 irreducible k-points. The sums over the Fermi surface are at 300 K, without spin–orbit coupling. The plasma frequency is Drude's, unscreened. All electrons are taken to have one mean free path λ, which isn't calculated. Correlations that make electrons heavier are left out.", "These are the figures of the magnetic order that is given, and can change much with that order."], "caution": "The crystal's structure or ground state is in some doubt; see the notes after the results.", "values": {"plasma_frequency_eV": 3.64, "rms_fermi_velocity_1e5_m_per_s": 4.3, "resistivity_times_mean_free_path_1e-16_ohm_m2": 17.7, "lowest_plasma_frequency_eV": 3.53, "highest_plasma_frequency_eV": 3.7, "resistivity_times_mean_free_path_along_best_axis_1e-16_ohm_m2": 17.3, "resistivity_times_mean_free_path_along_worst_axis_1e-16_ohm_m2": 18.5, "spin_polarisation_of_current_percent": 24}, "structure": {"cell": {"a": 7.681, "c": 18.863}, "sites": [["Cu", "3a", 0, 0, 0], ["Cu", "6c", 0, 0, 0.3758], ["Ni", "9d", 0.5, 0, 0.5], ["Te", "6c", 0, 0, 0.2398], ["Te", "18h", 0.1549, 0.8451, 0.0893]], "relaxed_in": "r²SCAN", "starting_structure": "a calculated one from the Alexandria database"}, "ground_state": {"method": "r²SCAN", "program": "dft", "energy_above_hull_meV_per_atom": 41, "magnetic_order": "ferromagnetic", "kind_of_order_is_decided_in_this_method": false}, "notes_on_the_results": {"notes": ["The plasma frequency is 3.70 eV in the ab plane and 3.53 along c, with a root mean square of 3.64.", "The resistivity times λ is 17.3 × 10⁻¹⁶ Ω m² in the ab plane and 18.5 along c, with a harmonic mean of 17.7.", "The mean plasma frequency is 2.86 eV for the majority spin and 2.25 eV for the minority spin, which add in squares. In these sums the two spins have 0.35 and 0.28 states per eV and atom, with root-mean-square velocities of 4.55 and 3.96 × 10⁵ m/s. With one relaxation time, the current's spin polarisation is 24%, in favour of the majority spin.", "The remaining notes are on the crystal's structure and ground state.", "The magnetic order is undecided, since the lowest states are too close to rank with confidence. DFT often gives a metal weak moments that the real one lacks, so this one's may not be real."]}, "run_times": {"this_property": ["r²SCAN single point with band energies, 3 runs (14 atoms, 7×7×7 k-mesh, spin-polarised): from 50 s (bands at 32 k-points) to 1.9 min (bands at 320 k-points) on 16 vCPUs (Intel Xeon), summing to 3.9 min.", "BoltzTraP2, band interpolation and Boltzmann transport, 2 runs (14 atoms, 17 bands): 6 s (32 irreducible k-points) and 7 s (85 irreducible k-points) on 4 vCPUs (AMD EPYC).", "Together these used 63 vCPU-minutes."]}}